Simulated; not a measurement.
{"formula": "GaAlSb2", "space_group": "P-4m2", "property": "a dopant's or impurity's charge states, levels and formation energy", "of": {"defect": "Ti on Al's site"}, "series": ["Guests on Al's site in GaAlSb2 (P-4m2)", "Ti on Al's site in different crystals"], "results": {"r²SCAN+rVV10": {"method": {"name": "r²SCAN+rVV10 supercell at one k-point, searched from several starting structures in PBEsol, corrected for its size, and set against HSE06's band edges, with the energies of the states that are stable or nearly so from a larger supercell of 96 atoms at four k-points", "program": "VASP 6.6.1 for the supercells and the alignment of the band edges, and our DFT code for the host's permittivities, gap in HSE06 and competing phases, with our own scripts for the search, the relaxations and the size correction", "known_error": "As it's run here, against 45 measured levels of 3d metals on a site (19 in Si or Ge), this method was 0.21 eV off on average, or 17% of the gap (101% at worst), and mostly too high, where guessing mid-gap is 24% off. Any that it didn't find in the gap (8) count as at its edge. That missed our pass mark, since it often mistook the change from one guest to another. As it's run here, 30 levels of 3d metals were 0.19 eV from measured ones on average, or 22% of their mean depth, and mostly too high. Any that it didn't find in the gap (1) count as at its edge. The tests of the method as it's run here weren't blind: the calculation, and our rules for which values count, were refined after results on those cases had been seen, though nothing was fitted to them. With earlier builds and no larger supercell, a blind test passed our mark on 28 levels of Ti to Cu, nearly all in tetrahedral semiconductors, whose depths were 0.18 eV from measured ones on average (21% of the mean depth), though both in gaps of over 3.5 eV were 0.8 eV too high. Formation energies were checked only for 8 interstitial 3d metals in Si, and were 0.43 eV (16%) from measured ones on average, and mostly too low.", "formation_energies": "They are VASP's, all lowered by 0.03 eV, which is our DFT code's difference from it on single points at a charge of 0, each with its own elements. That is because VASP's PAW files here are lighter."}, "values": {"host_band_gap_in_HSE06_eV": 1.09, "stable_charges": [1, 0, -1], "transition_levels": [{"charges": "+1/0", "above_valence_band_eV": 0.31, "below_conduction_band_eV": 0.78}, {"charges": "0/-1", "above_valence_band_eV": 0.85, "below_conduction_band_eV": 0.24}], "formation_energy_with_fermi_level_at_valence_band_top_eV": {"+1": 1.39, "0": 1.7, "-1": 2.56, "-2": 4.49}, "formation_energy_with_fermi_level_in_mid_gap_eV": 1.7, "growth_for_these_energies": {"favours_the_defect": "most", "chemical_potentials_from_elements_at_0_K_eV": {"Ti": -1.04, "Al": -0.31}, "in_equilibrium_with": ["solid GaSb from the Materials Project", "solid AlSb from the Materials Project", "solid TiSb₂ from the Materials Project", "solid TiGa₂ from the Materials Project"]}, "unpaired_electrons": {"+1": 0, "0": 1, "-1": 2}, "capture_of_a_carrier": {"check_of_the_relaxation_energy": {"method": "r²SCAN+rVV10 in VASP, on its own structures, corrected for each cell's size", "in_the_first_supercell_at_one_k_point_eV": 0.07, "in_96_atoms_with_four_k_points_eV": 0.06}, "charge_before": 1, "captures": "electron", "zero_phonon_line_eV": 0.78, "relaxation_energy_eV": 0.07, "mean_phonon_energy_meV": null, "huang_rhys_factor": null, "classical_barrier_to_nonradiative_capture_eV": null, "emission_peak_if_radiative_eV": 0.72, "emission_width_at_300_K_eV": 0.14}}, "bader_charges": {"method": "Bader's partition of r²SCAN+rVV10's density in our DFT code, on VASP's structures and spins, in units of e. They are usually much smaller than formal charges.", "by_the_cell's_charge": {"+1": {"guest": 1.37, "atom_that_it_replaces": 1.84, "nearest_neighbours": [{"element": "Sb", "count": 4, "mean_charge": -0.95, "in_the_perfect_crystal": -1.12}]}, "0": {"guest": 1.3, "atom_that_it_replaces": 1.84, "nearest_neighbours": [{"element": "Sb", "count": 4, "mean_charge": -0.99, "in_the_perfect_crystal": -1.12}]}, "−1": {"guest": 1.17, "atom_that_it_replaces": 1.84, "nearest_neighbours": [{"element": "Sb", "count": 4, "mean_charge": -1.02, "in_the_perfect_crystal": -1.12}]}}}, "second_code": {"method": "Our DFT code repeated the stable states in r²SCAN+rVV10 as single points on VASP's structures and spins, with its own PAW files and its own energies of the elements. It then searched each for a lower electronic state, with the spin free and the atoms held. The structures, the band edges, any change in a larger supercell and any hydrogen-like estimate are taken from the first calculation, so those aren't checked.", "levels_above_valence_band": {"(+1/0)": {"VASP_eV": 0.31, "dft_eV": 0.29, "difference_as_percent_of_the_gap": -1.8}, "(0/−1)": {"VASP_eV": 0.85, "dft_eV": 0.86, "difference_as_percent_of_the_gap": 0.4}}, "formation_energy_from_the_elements_in_mid_gap": {"VASP_eV": 1.0, "dft_eV": 0.98, "difference_as_percent": -2.7}, "search_by_charge": {"+1": "It found no state more than 0.05 eV lower.", "0": "It found no state more than 0.05 eV lower.", "−1": "It found no state more than 0.05 eV lower."}}, "g0w0": {"method": "Our DFT code ran G₀W₀ from r²SCAN, without spin–orbit coupling, on the host's own cell, with a k-mesh of 5×5×3, and on the defect's closed shells, with the supercell's 48 sites and one k-point. A closed shell's quasiparticle gives the level with the atoms held, and our own code corrects that for the cell's size, taking its charge as a point. VASP's energy of the relaxation that follows is added where an electron leaves, and subtracted where one arrives. A level that takes several electrons at once is the mean of its steps. These levels weren't converged in the cell's size or checked against measurements, and a d or f level can depend strongly on the functional from which G₀W₀ starts.", "host's_gap_eV": 1.2, "levels": {"(+1/0)": {"r²SCAN+rVV10's_level_as_percent_of_HSE06's_gap": 28, "G₀W₀'s_level_above_its_valence_band_eV": 0.53, "as_percent_of_its_gap": 44, "steps": [{"from_charge": 1, "to_charge": 0, "G₀W₀'s_level_with_the_atoms_held_eV": 0.62, "r²SCAN+rVV10's_relaxation_energy_eV": 0.07, "change_in_a_larger_supercell_eV": -0.02}]}}}}, "HSE06": {"method": {"name": "HSE06 supercell at one k-point, with the atoms relaxed from where r²SCAN+rVV10 left them after a search in PBEsol, and corrected for its size, with r²SCAN+rVV10's changes of energy in a larger supercell of 96 atoms at four k-points", "program": "Our DFT code, after the semilocal runs in VASP 6.6.1, with our own scripts for the search, the relaxations and the size correction", "known_error": "As it's run here, against 45 measured levels of 3d metals on a site (19 in Si or Ge), this method was 0.18 eV off on average, or 16% of the gap (101% at worst), where guessing mid-gap is 24% off. Any that it didn't find in the gap (7) count as at its edge. That missed our pass mark, since it often mistook the change from one guest to another. As it's run here, 30 levels of 3d metals were 0.18 eV from measured ones on average, or 21% of their mean depth. Any that it didn't find in the gap (5) count as at its edge. The tests of the method as it's run here weren't blind: the calculation, and our rules for which values count, were refined after results on those cases had been seen, though nothing was fitted to them."}, "values": {"host_band_gap_eV": 1.09, "stable_charges": [0, -1], "transition_levels": [{"charges": "0/-1", "above_valence_band_eV": 0.73, "below_conduction_band_eV": 0.36}], "capture_of_a_carrier": {"check_of_the_relaxation_energy": {"method": "r²SCAN+rVV10 in VASP, on its own structures, corrected for each cell's size", "in_the_first_supercell_at_one_k_point_eV": 0.05, "in_96_atoms_with_four_k_points_eV": 0.05}, "charge_before": -1, "captures": "hole", "zero_phonon_line_eV": 0.73, "relaxation_energy_eV": 0.06, "mean_phonon_energy_meV": null, "huang_rhys_factor": null, "classical_barrier_to_nonradiative_capture_eV": null, "emission_peak_if_radiative_eV": 0.67, "emission_width_at_300_K_eV": 0.13}}}, "DD-RSH-CAM": {"method": {"name": "DD-RSH-CAM supercell at one k-point, with the atoms relaxed from where r²SCAN+rVV10 left them after a search in PBEsol, and corrected for its size, with r²SCAN+rVV10's changes of energy in a larger supercell of 96 atoms at four k-points", "program": "Our DFT code, after the semilocal runs in VASP 6.6.1, with our own scripts for the search, the relaxations and the size correction", "known_error": "As it's run here, against 42 measured levels of 3d metals on a site (19 in Si or Ge), this method was 0.23 eV off on average, or 19% of the gap (89% at worst), where guessing mid-gap is 24% off. Any that it didn't find in the gap (7) count as at its edge. That missed our pass mark, since it often mistook the change from one guest to another. It gave no value for 3 more. As it's run here, 27 levels of 3d metals were 0.44 eV from measured ones on average, or 51% of their mean depth. We count that as a miss. Any that it didn't find in the gap (7) count as at its edge. It gave no value for 3 more, which may be the harder ones. The tests of the method as it's run here weren't blind: the calculation, and our rules for which values count, were refined after results on those cases had been seen, though nothing was fitted to them."}, "values": {"host_band_gap_eV": 1.16, "stable_charges": [0, -1], "transition_levels": [{"charges": "0/-1", "above_valence_band_eV": 0.62, "below_conduction_band_eV": 0.54}], "capture_of_a_carrier": {"check_of_the_relaxation_energy": {"method": "r²SCAN+rVV10 in VASP, on its own structures, corrected for each cell's size", "in_the_first_supercell_at_one_k_point_eV": 0.05, "in_96_atoms_with_four_k_points_eV": 0.05}, "charge_before": -1, "captures": "hole", "zero_phonon_line_eV": 0.62, "relaxation_energy_eV": 0.08, "mean_phonon_energy_meV": null, "huang_rhys_factor": null, "classical_barrier_to_nonradiative_capture_eV": null, "emission_peak_if_radiative_eV": 0.54, "emission_width_at_300_K_eV": 0.15}}}}, "agreement": "The functionals r²SCAN+rVV10, HSE06 and DD-RSH-CAM agree that this defect can turn negative (an acceptor level), but not on whether it can also turn positive (a donor level): in r²SCAN+rVV10 it is stable at a charge of +1, 0 and −1; in HSE06 and DD-RSH-CAM at 0 and −1. A level counts here however deep it is, and needn't dope the crystal. The one level that can be compared is (0/−1): r²SCAN+rVV10, HSE06 and DD-RSH-CAM put it 78%, 67% and 53% of the way up their gaps, and differ by 25% of the gap. These results aren't independent: the hybrids start from r²SCAN+rVV10's structures and spins, or from each other's, and try no other charge, and r²SCAN+rVV10 takes HSE06's band edges.", "formation_energy_from_the_elements_in_mid_gap": {"about": "The guest comes from its element at 0 K, and any atom that it replaces returns to its own, so no compound limits their chemical potentials. The Fermi level is in the middle of HSE06's gap, and each method has its own lowest charge there. The elements have r²SCAN's structures and magnetic orders in each method, but for weak moments and moves worth under 0.05 eV, and any change that r²SCAN found in a larger supercell is added in each. Unless it's noted otherwise, the r²SCAN and rev-vdW-DF2 values are VASP's, shifted by our DFT code's difference from it on single points in r²SCAN. The HSE06 value comes from the same code and supercells as its levels, with no dispersion forces. The rev-vdW-DF2 value comes from single points in VASP on r²SCAN's structures and spins, at each charge within 0.5 eV of the lowest in r²SCAN. HSE06's and rev-vdW-DF2's formation energies haven't been checked against measurements. HSE06's value rests on elemental Ti, and a hybrid is poorly suited to a metal with partly filled d bands.", "r²SCAN+rVV10": {"program": "VASP, shifted towards our DFT code", "charge": 0, "energy_eV": 0.98}, "HSE06": {"program": "our DFT code", "charge": 0, "energy_eV": 0.85, "by_charge_with_fermi_level_at_valence_band_top_eV": {"0": 0.85, "−1": 1.59}}, "rev-vdW-DF2": {"program": "VASP, shifted towards our DFT code", "charge": 0, "energy_eV": 1.24}, "agreement": {"on_the_sign": "they agree", "spread_eV": 0.39, "spread_as_percent_of_the_mean_size": 38}}, "explaining_quantities": {"about": "These are for the first supercell, and the charges that came out stable, except those whose energy is only an estimate. Each functional relaxes from the last one's structure, and stops once it's predicted to gain under 8 meV more (16 in r²SCAN, after its first step), so distances may be a few hundredths of an Å off its own minimum, or still the last one's. One k-point can split bonds that should be equal, by as much as 6% for a soft centre in a narrow gap, and so a splitting of that size doesn't show a real distortion. A guest's move off its site may be false too. Orbitals are Kohn–Sham ones at the supercell's one k-point, which misses the band edges, and count from that functional's own valence-band top with no correction for the cell's charge, so they aren't transition levels. The nearest atoms needn't all be bonded.", "host_band_edges_on_r²SCAN+rVV10's_structure_with_the_mean_potentials_aligned": {"r²SCAN+rVV10": {"valence_band_top_eV": 0.0, "conduction_band_bottom_eV": 0.73}, "HSE06": {"valence_band_top_eV": -0.23, "conduction_band_bottom_eV": 0.86}}, "host_static_permittivity_in_r²SCAN_principal_values": [13.6, 13.6, 13.6], "r²SCAN+rVV10": {"moments_and_shares": "within VASP's atomic spheres", "nearest_atoms_of_the_replaced_atom_Å": {"Sb": [2.66, 2.66, 2.66, 2.66]}, "by_charge": {"+1": {"nearest_atoms_Å": {"Sb": [2.68, 2.69, 2.69, 2.69]}, "guest_off_its_site_Å": 0.04, "largest_move_of_a_host_atom_Å": 0.06, "the_cell's_moment_μB": 0, "highest_filled_orbital": {"eV": -0.32, "percent_on_the_guest": 11}, "lowest_empty_orbital": {"eV": 0.47, "percent_on_the_guest": 80}}, "0": {"nearest_atoms_Å": {"Sb": [2.71, 2.71, 2.71, 2.72]}, "guest_off_its_site_Å": 0.04, "largest_move_of_a_host_atom_Å": 0.09, "the_cell's_moment_μB": 1, "moment_on_the_guest_μB": 0.91, "highest_filled_orbital": {"eV": 0.06, "percent_on_the_guest": 79}, "lowest_empty_orbital": {"eV": 0.66, "percent_on_the_guest": 85}}, "-1": {"nearest_atoms_Å": {"Sb": [2.72, 2.72, 2.72, 2.72]}, "guest_off_its_site_Å": 0.02, "largest_move_of_a_host_atom_Å": 0.08, "the_cell's_moment_μB": 2, "moment_on_the_guest_μB": 1.44, "highest_filled_orbital": {"eV": 0.53, "percent_on_the_guest": 85}, "lowest_empty_orbital": {"eV": 1.44, "percent_on_the_guest": 12}}}}, "HSE06": {"moments_and_shares": "Hirshfeld's and Voronoi's, in our DFT code", "nearest_atoms_of_the_replaced_atom_Å": {"Sb": [2.65, 2.65, 2.66, 2.66]}, "by_charge": {"0": {"nearest_atoms_Å": {"Sb": [2.73, 2.73, 2.73, 2.73]}, "guest_off_its_site_Å": 0.04, "largest_move_of_a_host_atom_Å": 0.11, "the_cell's_moment_μB": 1, "moment_on_the_guest_μB": 1.01, "highest_filled_orbital": {"eV": -0.26, "percent_on_the_guest": 4}, "lowest_empty_orbital": {"eV": 1.32, "percent_on_the_guest": 59}}, "-1": {"nearest_atoms_Å": {"Sb": [2.74, 2.74, 2.75, 2.75]}, "guest_off_its_site_Å": 0.02, "largest_move_of_a_host_atom_Å": 0.1, "the_cell's_moment_μB": 2, "moment_on_the_guest_μB": 1.67, "highest_filled_orbital": {"eV": 0.07, "percent_on_the_guest": 63}, "lowest_empty_orbital": {"eV": 1.83, "percent_on_the_guest": 4}}}}, "DD-RSH-CAM": {"moments_and_shares": "Hirshfeld's and Voronoi's, in our DFT code", "nearest_atoms_of_the_replaced_atom_Å": {"Sb": [2.65, 2.65, 2.65, 2.65]}, "by_charge": {"0": {"nearest_atoms_Å": {"Sb": [2.74, 2.74, 2.74, 2.74]}, "guest_off_its_site_Å": 0.04, "largest_move_of_a_host_atom_Å": 0.12, "the_cell's_moment_μB": 1, "moment_on_the_guest_μB": 1.05, "highest_filled_orbital": {"eV": -0.24, "percent_on_the_guest": 4}, "lowest_empty_orbital": {"eV": 1.43, "percent_on_the_guest": 51}}, "-1": {"nearest_atoms_Å": {"Sb": [2.76, 2.76, 2.76, 2.77]}, "guest_off_its_site_Å": 0.02, "largest_move_of_a_host_atom_Å": 0.13, "the_cell's_moment_μB": 2, "moment_on_the_guest_μB": 1.74, "highest_filled_orbital": {"eV": -0.13, "percent_on_the_guest": 4}, "lowest_empty_orbital": {"eV": 1.84, "percent_on_the_guest": 3}}}}}, "structure": {"host": {"relaxed_in": "r²SCAN+rVV10", "relaxed_by": "our DFT code", "cell": {"a": 4.338, "c": 6.129}, "sites": [["Ga", "1a", 0, 0, 0], ["Al", "1c", 0.5, 0.5, 0.5], ["Sb", "2g", 0, 0.5, 0.2487]], "starting_structure": "an ordered model of a disordered alloy, made by putting other elements into a structure from the Materials Project or the Crystallography Open Database and relaxing it with the learned potential PET-OMat"}, "defect_in_r²SCAN+rVV10": {"supercell_vectors_Å": [[-4.338, -8.677, -6.129], [4.338, -8.677, 6.129], [-8.677, 4.338, 6.129]], "the_16_nearest_atoms_from_the_guest_by_charge_Å": {"+1": [["Sb", 2.16, -0.02, -1.59], ["Sb", -0.01, -2.22, 1.52], ["Sb", 0.0, 2.21, 1.53], ["Sb", -2.17, -0.01, -1.59], ["Ga", -2.2, 2.16, 3.05], ["Ga", 2.2, -2.18, 3.04], ["Ga", 2.21, 2.17, 3.04], ["Al", 4.34, -0.02, -0.02], ["Al", 0.01, 4.35, -0.07], ["Al", -4.35, -0.01, -0.03], ["Ga", -2.21, -2.18, 3.05], ["Al", 0.02, -4.37, -0.07], ["Ga", -2.16, 2.19, -3.13], ["Ga", 2.18, 2.19, -3.12], ["Ga", -2.16, -2.21, -3.13], ["Ga", 2.17, -2.21, -3.12]], "0": [["Sb", 0.0, 2.21, 1.57], ["Sb", -0.01, -2.22, 1.56], ["Sb", 2.17, -0.02, -1.63], ["Sb", -2.18, -0.02, -1.61], ["Al", 4.31, -0.02, -0.03], ["Al", 0.0, 4.32, -0.05], ["Al", -4.34, -0.02, -0.05], ["Al", 0.0, -4.34, -0.04], ["Ga", -2.19, 2.18, 3.06], ["Ga", 2.17, -2.21, 3.05], ["Ga", 2.18, 2.19, 3.06], ["Ga", -2.2, -2.2, 3.06], ["Ga", -2.18, 2.16, -3.12], ["Ga", 2.18, 2.16, -3.13], ["Ga", -2.19, -2.2, -3.12], ["Ga", 2.18, -2.2, -3.13]], "-1": [["Sb", 0.02, 2.21, 1.58], ["Sb", 0.01, -2.22, 1.57], ["Sb", -2.21, -0.03, -1.59], ["Sb", 2.21, -0.02, -1.59], ["Al", 0.01, 4.32, 0.0], ["Ga", -2.15, 2.19, 3.07], ["Al", 0.02, -4.34, 0.01], ["Al", 4.34, 0.0, -0.02], ["Al", -4.34, -0.02, -0.04], ["Ga", -2.18, 2.14, -3.09], ["Ga", -2.15, -2.21, 3.08], ["Ga", 2.2, 2.14, -3.1], ["Ga", 2.16, -2.22, 3.08], ["Ga", 2.18, 2.2, 3.08], ["Ga", -2.19, -2.18, -3.09], ["Ga", 2.2, -2.18, -3.09]]}}}, "notes": {"on all the methods": ["Charges from +1 to −3 were calculated, in a supercell of 48 atoms whose images lie 11.5 Å apart. There, at one mean-value k-point, away from Γ, VASP relaxed 31 defect structures with PBEsol, and then, with r²SCAN+rVV10, the best at each charge that the defect held. A relaxation stops, often at its first step in the second functional, once it is predicted to gain under 4 meV more in the first or 8 meV in the second (16 after its first step), and that gain is counted. One that runs out of steps may have up to 50 meV left. The size correction (after Kumagai and Oba) uses a static permittivity of 13.6. Of the structures in PBEsol, 12 began from random distortions, at charges of +1, 0 and −1. Where PBEsol left other forms near the best there, the lowest few were relaxed in r²SCAN+rVV10 too. That stage found no clearly lower state that is counted.", "Only the nearest neighbours are listed, so longer bonds may be left out.", "Every value leaves out spin–orbit coupling, which in r²SCAN+rVV10 narrows the host's gap by 0.21 eV (28%).", "The host was relaxed with its symmetry kept. On a coarser k-mesh that both codes took, VASP's gap with the supercell's PAW files differs from our DFT code's in HSE06 by +0.032 eV (+2.9%), and in DD-RSH-CAM by +0.132 eV (+11.2%). The conduction-band bottom is set by our DFT code's gap, so depths below it from VASP's cells would change by as much against VASP's own.", "DD-RSH-CAM's share of exact exchange comes from the electronic permittivity in r²SCAN, and wasn't made self-consistent. Fitted to the screening in the random-phase approximation on r²SCAN's bands, its inverse range is 1.15 Å⁻¹.", "The search can still miss a lower structure. In 91 settled defects of a random sample, twelve further random starting structures at each charge that they held lowered the least energy at some Fermi level by over 0.1 eV in 11, in r²SCAN's first supercell. The median of those falls was 0.4 eV (17% of the gap), and the largest 1.9 eV. Counting unstable charges too, 27 of 424 states fell by over 0.1 eV. This record's values include no such further random structures.", "To scale any error here, 0.1 eV is 9.1% of this crystal's gap in HSE06. The tests and other runs of ours that the methods' notes cite mostly used earlier builds of the programs."], "on r²SCAN+rVV10": ["Aligned by the mean electrostatic potential, HSE06's valence-band top lies 0.23 eV below r²SCAN+rVV10's, and its conduction-band bottom 0.13 eV above r²SCAN+rVV10's, whose gap is 0.73 eV with the supercell's settings. Unless it is said below, a deep level stays put while those edges move, so its depth changes by that edge's shift.", "With r²SCAN+rVV10, VASP also relaxed the states that are stable or nearly so in a larger supercell, of 96 atoms whose images lie 15.0 Å apart, and corrected them likewise. That changed their energies by +0.09 eV at +1, +0.07 eV at 0, +0.09 eV at 0 with the electron trapped and +0.05 eV at −1. In that cell they and the perfect crystal were last relaxed with four k-points in place of one, which by itself changed their energies by up to 0.07 eV, except that a state with a trapped or a widely spread carrier kept one, and takes that change from a state without it. The results include those changes, while the structures and the relaxation that follows a capture are the first cell's. Any other charge takes the change of the nearest one that was repeated without a trapped carrier. Counting from the valence-band top, the first cell alone gave (+1/0) at 0.33 eV; (0/−1) at 0.87 eV.", "At a charge of +1, it has 4 Sb at 2.69 Å, where Al had 4 Sb at 2.66 Å. At a charge of 0, with one unpaired electron and 84% of the atoms' spin on one Ti, it has 4 Sb at 2.71 Å, where Al had 4 Sb at 2.66 Å. At a charge of −1, with two unpaired electrons and 86% of the atoms' spin on one Ti, it has 4 Sb at 2.72 Å, where Al had 4 Sb at 2.66 Å.", "These energies put the crystal 4 meV per atom above its competing phases of other formulas, which is within the functional's error, so it is taken as level with them, which narrows the chemical potentials' range or fixes them.", "At a charge of +1 the defect can capture an electron from the conduction-band bottom, which frees 0.78 eV. The atoms then move, by 1.4 amu^½ Å in mass-weighted distance, and give 0.07 eV to phonons, so the emission peaks at 0.72 eV. They relax too little within the cell for the phonons' energy to be told from noise, but by a classical estimate the band is 0.14 eV wide at half its height at 300 K. As it came, that energy is 24 meV, for a Huang–Rhys factor of 2.8, which is only for information. The two states' parabolas cross 1.9 eV up, which is the classical barrier to capture without light. Any error in HSE06's gap passes into these energies. This isn't the light of a transition within Ti's own d or f shells, which wasn't calculated. With so little relaxation the barrier can't be told from noise either. In our tests of an earlier version of this method in GaN, emission peaks were 0.15 to 0.9 eV too low, or 4 to 26% of its gap.", "Where Ti has a partly filled d or f shell, its levels are less sure, since r²SCAN misplaces such a shell.", "With the Fermi level at the valence-band top, the formation energy is 6.86 eV at a charge of −3. By these runs that charge is never stable, and in a larger cell the defect may not keep it.", "The chemical potentials rest on energies at 0 K in r²SCAN+rVV10, by our DFT code, of the elements, the host and any competing phases, each relaxed within its symmetry and searched for lower magnetic states in small cells. Those phases were picked from lists of known and predicted crystals by earlier calculations and learned potentials' estimates, so one may have been missed. Unmeasured cells that seem to be only the host with a little of the guest weren't counted."], "on HSE06": ["Our DFT code then relaxed the perfect cell and six of the defect's structures in HSE06, on the same lattice but without dispersion forces. The perfect cell's atoms moved by up to 0.01 Å, which gained 0.00 eV, and the defect's structures were given the same moves beforehand. The valence-band top and the gap of 1.09 eV are HSE06's by our DFT code for the crystal's own cell, whose atoms were relaxed likewise, but on a k-mesh and with its symmetry kept. That hardly changed the gap.", "At each structure's end our DFT code searched for a lower electronic state, with the net spin free. The atoms were held in that search, so it can miss a state that is lower only once they have moved. At a charge of −3 it found a state 0.52 eV lower, with a net moment of 0.0 μB, which isn't counted, since a carrier is in a band or a wide orbital there, which gains too much by exchange with itself in so small a cell.", "With r²SCAN+rVV10, VASP also relaxed the states that are stable or nearly so in a larger supercell, of 96 atoms whose images lie 15.0 Å apart, and corrected them likewise. That changed their energies by +0.09 eV at +1, +0.07 eV at 0 and +0.05 eV at −1. In that cell they and the perfect crystal were last relaxed with four k-points in place of one, which by itself changed their energies by up to 0.07 eV, except that a state with a trapped or a widely spread carrier kept one, and takes that change from a state without it. HSE06 wasn't run in that cell, and its energies at those charges are given the same changes. Any other charge takes the change of the nearest one that was repeated without a trapped carrier. Where its own electron is spread and not trapped, that state takes the change of the one without it.", "As the Fermi level rises through the gap, the defect's charge goes from 0 to −1. (0/−1) lies 0.73 eV above the valence-band top and 0.36 eV below the conduction-band bottom. No positive state was found to be stable in the gap (though the crossing (+1/0) lies only 0.04 eV inside the valence band).", "Counting from the valence-band top, the study from r²SCAN+rVV10's energies, in the same gap, has (+1/0) at 0.31 eV; (0/−1) at 0.85 eV.", "At a charge of 0, with one unpaired electron and 92% of the atoms' spin on one Ti, it has 4 Sb at 2.73 Å, where Al had 4 Sb at 2.66 Å. At a charge of −1, with two unpaired electrons and 84% of the atoms' spin on one Ti, it has 4 Sb at 2.74 Å, where Al had 4 Sb at 2.66 Å.", "The defect's own relaxation in HSE06 gained 0.00 eV at +1, 0.02 eV at 0, 0.01 eV at −1, 0.02 eV at −2 and 0.02 eV at −3.", "At a charge of −1 the defect can capture a hole from the valence-band top, which frees 0.73 eV. The atoms then move, by 1.4 amu^½ Å in mass-weighted distance, and give 0.06 eV to phonons, so the emission peaks at 0.67 eV. They relax too little within the cell for the phonons' energy to be told from noise, but by a classical estimate the band is 0.13 eV wide at half its height at 300 K. As it came, that energy is 27 meV, for a Huang–Rhys factor of 2.4, which is only for information. The two states' parabolas cross 1.8 eV up, which is the classical barrier to capture without light. Any error in HSE06's gap passes into these energies. This isn't the light of a transition within Ti's own d or f shells, which wasn't calculated. With so little relaxation the barrier can't be told from noise either. This hybrid's light, as it's calculated here, wasn't checked against measurement.", "Where Ti has a partly filled d or f shell, its levels are less sure, since its starting structures and spins come from semilocal functionals, and a hybrid too can misplace such a shell."], "on DD-RSH-CAM": ["Our DFT code then relaxed the perfect cell and six of the defect's structures in DD-RSH-CAM, on the same lattice but without dispersion forces. The perfect cell's atoms moved by up to 0.02 Å, which gained 0.02 eV, and the defect's structures were given the same moves beforehand. The valence-band top and the gap of 1.16 eV are DD-RSH-CAM's by our DFT code for the crystal's own cell, whose atoms were relaxed likewise, but on a k-mesh and with its symmetry kept. That narrowed the gap by 0.01 eV. DD-RSH-CAM's share of exact exchange falls from 100% at short range to 8% at long range, which is the inverse of the crystal's electronic permittivity, and is half way between at 0.4 Å.", "At each structure's end our DFT code searched for a lower electronic state, with the net spin free. The atoms were held in that search, so it can miss a state that is lower only once they have moved. At a charge of −3 it found a state 0.84 eV lower, with a net moment of 0.0 μB, which isn't counted, since a carrier is in a band or a wide orbital there, which gains too much by exchange with itself in so small a cell.", "With r²SCAN+rVV10, VASP also relaxed the states that are stable or nearly so in a larger supercell, of 96 atoms whose images lie 15.0 Å apart, and corrected them likewise. That changed their energies by +0.09 eV at +1, +0.07 eV at 0 and +0.05 eV at −1. In that cell they and the perfect crystal were last relaxed with four k-points in place of one, which by itself changed their energies by up to 0.07 eV, except that a state with a trapped or a widely spread carrier kept one, and takes that change from a state without it. DD-RSH-CAM wasn't run in that cell, and its energies at those charges are given the same changes. Any other charge takes the change of the nearest one that was repeated without a trapped carrier. Where its own electron is spread and not trapped, that state takes the change of the one without it.", "As the Fermi level rises through the gap, the defect's charge goes from 0 to −1. (0/−1) lies 0.62 eV above the valence-band top and 0.54 eV below the conduction-band bottom. No positive state was found to be stable in the gap (though the crossing (+1/0) lies only 0.24 eV inside the valence band).", "Counting from the valence-band top, the study from r²SCAN+rVV10's energies, in HSE06's gap of 1.1 eV, has (+1/0) at 0.31 eV; (0/−1) at 0.85 eV. That puts (+1/0) 0.78 eV and (0/−1) 0.24 eV below HSE06's conduction-band bottom.", "At a charge of 0, with one unpaired electron and 91% of the atoms' spin on one Ti, it has 4 Sb at 2.74 Å, where Al had 4 Sb at 2.65 Å. At a charge of −1, with two unpaired electrons and 87% of the atoms' spin on one Ti, it has 4 Sb at 2.76 Å, where Al had 4 Sb at 2.65 Å.", "In DD-RSH-CAM some of the charge is in a band at a charge of −2, so that state is left out.", "The defect's own relaxation in DD-RSH-CAM gained 0.00 eV at +1, 0.04 eV at 0, 0.04 eV at −1 and 0.07 eV at −3.", "At a charge of −1 the defect can capture a hole from the valence-band top, which frees 0.62 eV. The atoms then move, by 1.6 amu^½ Å in mass-weighted distance, and give 0.08 eV to phonons, so the emission peaks at 0.54 eV. They relax too little within the cell for the phonons' energy to be told from noise, but by a classical estimate the band is 0.15 eV wide at half its height at 300 K. As it came, that energy is 25 meV, for a Huang–Rhys factor of 3.2, which is only for information. The two states' parabolas cross 0.91 eV up, which is the classical barrier to capture without light. Any error in DD-RSH-CAM's gap passes into these energies. This isn't the light of a transition within Ti's own d or f shells, which wasn't calculated. With so little relaxation the barrier can't be told from noise either. This hybrid's light, as it's calculated here, wasn't checked against measurement.", "Where Ti has a partly filled d or f shell, its levels are less sure, since its starting structures and spins come from semilocal functionals, and a hybrid too can misplace such a shell."]}, "run_times": ["HSE06 single point, with a search for lower states, in our DFT code, 2 runs (48 atoms): 322 to 541 s each on 8 vCPUs (AMD EPYC, Intel Xeon).", "HSE06 relaxation, with a search for lower states, in our DFT code, 7 runs (48 atoms): 96 to 1,190 s each on 8 vCPUs (AMD EPYC, Intel Xeon).", "HSE06 band edges of the host in our DFT code, 2 runs (4 atoms): 9 to 13 s each on 16 vCPUs (AMD EPYC, Intel Xeon).", "HSE06 relaxation of the host's own cell in our DFT code (4 atoms): 20 s on 8 vCPUs (Intel Xeon).", "DD-RSH-CAM single point, with a search for lower states, in our DFT code, 2 runs (48 atoms): 326 to 2,037 s each on 8 vCPUs (Intel Xeon).", "DD-RSH-CAM relaxation, with a search for lower states, in our DFT code, 7 runs (48 atoms): 146 to 2,024 s each on 8 vCPUs (AMD EPYC, Intel Xeon).", "DD-RSH-CAM band edges of the host in our DFT code, 2 runs (4 atoms): 12 s each on 16 vCPUs (AMD EPYC).", "DD-RSH-CAM relaxation of the host's own cell in our DFT code (4 atoms): 11 s on 8 vCPUs (AMD EPYC).", "HSE06 single point of a reference in our DFT code, 2 runs (1 to 2 atoms): 9 to 21 s each on 8 vCPUs (AMD EPYC).", "r²SCAN+rVV10 single point, with a search for lower states, in our DFT code, 4 runs (48 atoms): 50 to 139 s each on 8 vCPUs (AMD EPYC, Intel Xeon).", "r²SCAN+rVV10 single point of a reference in our DFT code, 2 runs (1 to 2 atoms): 4 to 5 s each on 8 vCPUs (AMD EPYC).", "G₀W₀ of the host in our DFT code (4 atoms): 18 s on 16 vCPUs (Intel Xeon).", "G₀W₀ of a doped supercell in our DFT code (48 atoms): 145 s on 16 vCPUs (Intel Xeon)."]}